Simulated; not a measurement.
{"formula": "ScZrNi", "space_group": "Pnma", "property": "optical response and colour of a metal", "method": {"name": "r²SCAN", "program": "dft", "known_error": "In our tests on 21 metals, its reflectance near 633 nm missed the measured one by 4 percentage points in the median, but by 19 to 28 in copper, TiN and AuAl₂, and in an earlier test by 38 in VN."}, "notes": ["The spectrum is that of independent particles, without local fields or spin–orbit coupling. The free electrons' damping isn't calculated, but taken as 0.1 eV. The transitions between bands are smeared by 0.1 eV, and their lifetimes, which would smooth peaks and dips, are left out.", "A reflectance is a flat surface's at normal incidence, and the colour is that of its mirror reflection in daylight. They and ε are means over polarisations. The film is free-standing and has that mean ε, and the sunlight is AM1.5G. The sphere is far smaller than the wavelength, and a value for a range is a mean over photon energy. The dip is the lowest clear local minimum from 390 to 750 nm, and its place is only rough.", "The lowest plasmon is taken as the first energy at which ε₁ rises through zero with an ε₂ under 2, or under 5 if that zero is sharp. The strongest peak of energy loss can lie far higher. Over 8 eV ε₁ often grazes zero, so the plasmon can be many eV wide, and another zero could have counted. Its energy hasn't been tested against measurement."], "values": {"unscreened_plasma_energy_of_free_electrons_eV": 2.59, "least_unscreened_plasma_energy_over_polarisations_eV": 2.19, "polarisation_of_plasmon_and_onset": "along a", "lowest_plasmon_eV": 14.57, "interband_onset_eV": null, "reflectance_percent": {"450 nm": 47, "550 nm": 47, "633 nm": 49, "650 nm": 50}, "permittivity_at_633_nm": {"ε1": 2.9, "ε2": 18}, "dip_in_reflectance": {"wavelength_nm": 570, "reflectance_percent": 46}, "interband_ε2": {"0.5 eV": 51, "0.75 eV": 29, "1 eV": 26, "1.25 eV": 28, "1.5 eV": 25, "2 eV": 17, "3 eV": 17, "5 eV": 8.4}, "colour_CIELAB": {"L*": 74, "a*": 1, "b*": 0, "C*": 1}, "sunlight_absorbed_by_an_opaque_piece_percent": 48, "daylight_through_a_10_nm_film_percent": 26, "width_of_hyperbolic_range_eV": 0.0, "absorption_of_a_small_sphere_in_water_um2_per_um3": {"400 to 700 nm": 13, "700 to 1350 nm": 5.0}, "mean_interband_ε2_from_800_to_2500_nm": 30}, "structure": {"cell": {"a": 6.459, "b": 4.546, "c": 7.69}, "sites": [["Sc", "4c", 0.0167, 0.25, 0.1752], ["Zr", "4c", 0.1489, 0.25, 0.5893], ["Ni", "4c", 0.2602, 0.25, 0.9146]], "relaxed_in": "r²SCAN", "starting_structure": "a guess, made by putting other elements into another crystal's structure, and relaxing or resizing it with learned potentials"}, "ground_state": {"method": "r²SCAN", "program": "dft", "energy_above_hull_meV_per_atom": 0, "magnetic_order": "none"}, "notes_on_the_results": {"notes": ["The free electrons' plasma energy is 2.59 eV (3.1 along a, 2.5 along b and 2.2 along c). The plasmon is given for light polarised along a, where the crystal conducts best. That polarisation's ε₁ first rises through zero at 0.57 eV, but with an ε₂ of 41 that is too damped to count as a plasmon. The lowest zero that is sharp, or has little loss, is the plasmon at 14.57 eV.", "For light polarised along a, the ε₂ of the transitions between bands is already over 1 at 0.3 eV, the lowest energy that is looked at, so no onset is given. A clear window, in which it stays under 1 just above the plasmon, is looked for only where the plasmon lies under 5 eV.", "At 633 nm, depending on the polarisation, it reflects 51% along a, 43% along b and 52% along c, a contrast of 9 points.", "The absorption of a small sphere of it in water has no strong, clear peak between 0.5 and 5 eV, but rises to 63 μm² per μm³ by 5 eV. The sphere's plasmon needs ε₁ near −3.5 and a small ε₂.", "From 0.57 eV to 0.85 eV, ε₁ is negative for one polarisation and positive for another, and that is the widest of several such stretches. But to count as hyperbolic it has to be larger in size than ε₂ in both, and no such range is 0.05 eV wide. Within that stretch it comes nearest at 0.80 eV, where ε is 8.4 + 31i along a, −5.6 + 20i along b and 4.3 + 30i along c."]}, "run_times": {"this_property": ["r²SCAN single point with independent-particle optics (12 atoms, 280 k-points, 140-point k-mesh for the optics, 210 bands, k·p interpolation between the k-points): 2.6 min on 4 vCPUs (AMD EPYC)."]}}